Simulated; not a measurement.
{"formula": "Y4P2Te", "space_group": "R-3m", "property": "plasma frequency and Fermi velocity", "method": {"name": "r²SCAN+rVV10", "program": "The DFT code and BoltzTraP2 26.3.1", "known_error": "In our tests on 28 metals, its plasma frequencies missed the measured ones by 13% in the median and were mostly too high, most of all in the magnets Fe and FeSn, at 1.7 and 2.6 times the measured."}, "notes": ["BoltzTraP2 interpolated the bands from 391 irreducible k-points. The sums over the Fermi surface are at 300 K, without spin–orbit coupling. The plasma frequency is Drude's, unscreened. All electrons are taken to have one mean free path λ, which isn't calculated. Correlations that make electrons heavier are left out.", "These are the figures of the magnetic order that is given, and can change much with that order.", "The remaining notes are on the crystal's structure and ground state.", "r²SCAN+rVV10 can give a metal moments that are too large, or that the real one lacks, and can choose the wrong order."], "structure": {"cell": {"a": 4.019, "c": 39.975}, "sites": [["Y", "6c", 0, 0, 0.1284], ["Y", "6c", 0, 0, 0.2818], ["P", "6c", 0, 0, 0.4226], ["Te", "3a", 0, 0, 0]], "relaxed_in": "r²SCAN+rVV10", "starting_structure": "a calculated one from the Alexandria database"}, "values": {"plasma_frequency_eV": 2.44, "rms_fermi_velocity_1e5_m_per_s": 3.94, "resistivity_times_mean_free_path_1e-16_ohm_m2": 34.2, "lowest_plasma_frequency_eV": 1.3, "highest_plasma_frequency_eV": 2.84, "resistivity_times_mean_free_path_along_best_axis_1e-16_ohm_m2": 25.2, "resistivity_times_mean_free_path_along_worst_axis_1e-16_ohm_m2": 120}, "ground_state": {"method": "r²SCAN+rVV10", "program": "dft", "energy_above_hull_meV_per_atom": 62, "magnetic_order": "antiferromagnetic"}, "notes_on_the_results": {"notes": ["The plasma frequency is 2.84 eV in the ab plane and 1.30 along c, with a root mean square of 2.44. On their own k-mesh, these sums have 0.39 states per eV and atom at the Fermi level.", "The resistivity times λ is 25.2 × 10⁻¹⁶ Ω m² in the ab plane and 120 along c, with a harmonic mean of 34.2."]}, "run_times": {"this_property": ["r²SCAN+rVV10 single point with band energies, 7 runs (14 atoms, 361 k-points, spin-polarised): from 17 s (bands at 30 k-points) to 79 s (bands at 391 k-points) on 16 vCPUs (AMD EPYC), summing to 6.2 min.", "BoltzTraP2, band interpolation and Boltzmann transport, 4 runs (14 atoms, 8 bands): from 3 s (30 irreducible k-points) to 3 s (391 irreducible k-points) on 4 vCPUs (Intel Xeon), summing to 12 s.", "Together these used 1.7 vCPU-hours."]}}